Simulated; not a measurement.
{"formula": "FeRh2", "space_group": "Cmmm", "property": "band gap", "method": {"name": "HSE06, without phonons or spin–orbit coupling", "program": "dft", "known_error": "In our tests HSE06 closed several narrow gaps, of up to 0.3 eV, and an optical one of 0.75 eV. A zero can also be false where the real crystal has a lower symmetry."}, "notes": ["The remaining notes are on the crystal's structure and ground state.", "r²SCAN puts the magnetic metals Cr, Fe and Co too low in energy beside many of their compounds, so one that has been made can seem unstable, most of all where that element is among its competing phases.", "r²SCAN can give a metal moments that are too large, or that the real one lacks, and can choose the wrong order."], "structure": {"cell": {"a": 3.804, "b": 11.499, "c": 3.674}, "sites": [["Fe", "4i", 0, 0.3372, 0], ["Rh", "2a", 0, 0, 0], ["Rh", "2c", 0.5, 0, 0.5], ["Rh", "4j", 0, 0.1672, 0.5]], "relaxed_in": "r²SCAN", "starting_structure": "a calculated one from the Alexandria database"}, "values": {"band_gap_eV": 0.0}, "ground_state": {"method": "r²SCAN", "program": "dft", "energy_above_hull_meV_per_atom": 60, "band_gap_eV": 0.0, "magnetic_order": "antiferromagnetic"}, "run_times": {"this_property": ["HSE06 single point with band energies (12 atoms, 96 k-points, bands at 9 k-points, spin-polarised): 2.1 min on 16 vCPUs (AMD EPYC).", "HSE06 single point (12 atoms, 96 k-points, spin-polarised): 75 s on 16 vCPUs (AMD EPYC).", "Together these used 54 vCPU-minutes."]}}